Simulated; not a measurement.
{"formula": "NaMg(CO3)2", "space_group": "R-3", "property": "magnetic ground state among collinear orders", "method": {"name": "r²SCAN", "program": "dft", "known_error": "On oxides and halides that come out as metals without a U in our tests, it told rightly whether a magnet has a net moment or is an antiferromagnet in 25 of 44, and gave moments to 32 of 38 that have no magnetic order. Its competing phases and elements may have used any of our builds. Put on one zero, their energies agreed within 0.13 meV per atom in nine of ten, but about one magnetic run in fifty ended in another state."}, "notes": ["The moments are spins alone, and a site's is that within a sphere whose radius is about 0.4 of its atom's shortest bond.", "r²SCAN can give a metal moments that are too large, or that the real one lacks, and can choose the wrong order."], "caution": "Some of these results are doubtful; see the notes after them.", "values": {"magnetic_order": "ferromagnetic", "kind_of_order_is_decided_in_this_method": false, "net_moment_μB_per_formula_unit": 1.0, "magnetisation_T": 0.11, "site_moments_μB": {"O": 0.11}, "spin_polarisation_at_fermi_level_percent": -100, "whole_band_gap_of_the_insulating_spin_eV": 6.57, "list_of_orders": [{"order": "parallel spins", "energy_meV_per_magnetic_atom": 0}, {"order": "no moments", "energy_meV_per_magnetic_atom": 29}]}, "structure": {"cell": {"a": 4.788, "c": 16.278}, "sites": [["Na", "3a", 0, 0, 0], ["Mg", "3b", 0, 0, 0.5], ["C", "6c", 0, 0, 0.2414], ["O", "18f", 0.0315, 0.2806, 0.242]], "relaxed_in": "r²SCAN", "starting_structure": "a calculated one from the Alexandria database"}, "ground_state": {"method": "r²SCAN", "program": "dft", "energy_above_hull_meV_per_atom": 68}, "notes_on_the_results": {"notes": ["By their coarse meshes of k-points, the list's energies can be several meV off.", "The polarisation is averaged over about 0.1 eV, and is negative since it favours the minority spin.", "The magnetic order is undecided, since a rougher run with opposed spins, which are slight within the atomic spheres, ended near or below parallel spins and wasn't followed up. The values are for the lowest of the other states.", "No state is clearly lower than this one, of those found from seven collinear starts. The list's distances and energies, per O, are from rougher runs with fewer k-points, on the structure relaxed from parallel spins. With the full k-points, and relaxed only where that promised a gain, the best other state lies 29 meV per O higher. One rougher run, whose opposed spins are slight within the atomic spheres, ended level with parallel spins, and isn't counted among the other states. So parallel spins may lead by less or not at all.", "It is a half-metal, with its gap in the majority spin. The crystal's carriers and moments are those of holes in its anions' p bands. A functional without exact exchange spreads such holes too far, and so can a hybrid on the same symmetric structure. A real crystal would probably trap them, on single anions or in bonds between two, and not be a magnetic metal."]}}